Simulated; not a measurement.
{"formula": "Sc5Sn3", "space_group": "P6_3/mcm", "property": "Mössbauer parameters", "of": {"nucleus": "119Sn"}, "method": {"name": "r²SCAN", "program": "dft", "known_error": "In our tests its isomer shifts missed 27 measured ones by 0.12 mm/s on average, and its splittings were typically a quarter off, and too large for tin(II)."}, "notes": ["The parameters are for atoms at rest. Velocities are for the γ ray of 23.87 keV. The splitting has the sign of eQVzz, for the excited level's tabulated quadrupole moment Q of −132 mb (Stone, IAEA, INDC(NDS)-0833, 2021).", "The isomer shift is against CaSnO₃ or SnO₂, from the density at the nucleus by a straight line that is fitted to the measured shifts of 27 sites. How well it ranks similar crystals hasn't been tested.", "Spin–orbit coupling is left out, which can move the gradients at and beside Sn. In our tests it moved some heavy elements' by next to nothing, and Bi's in Bi₂Se₃ by over half."], "values": {"sites": {"Sn": {"isomer_shift_mm_per_s": 1.78, "quadrupole_splitting_mm_per_s": -1.0, "Vzz_1e21_V_per_m2": 12.0, "asymmetry": 0.21, "Vzz_axis": "along c"}}}, "structure": {"cell": {"a": 8.424, "c": 6.094}, "sites": [["Sc", "4d", "1/3", "2/3", 0], ["Sc", "6g", 0.2372, 0, 0.25], ["Sn", "6g", 0.606, 0, 0.25]], "relaxed_in": "r²SCAN", "starting_structure": "a measured one from the Crystallography Open Database"}, "ground_state": {"method": "r²SCAN", "program": "dft", "energy_above_hull_meV_per_atom": 0, "magnetic_order": "none"}, "notes_on_the_results": {"notes": ["By Löwdin's projections, Sn's valence shell holds 1.43 s and 3.50 p electrons, of which the p orbital along the axis of Vzz holds 1.09 electrons, and the two across it 1.21 each on average. These counts move charge from anions to cations, so they compare only between sites with like neighbours, and to about 0.03 electron. In our tests an imbalance of under 0.2 electron followed the gradient poorly. In a few test crystals an s electron was worth about +3.6 mm/s of shift, and a p electron −0.4."]}, "run_times": {"this_property": ["r²SCAN single point with electric field gradients (16 atoms, 704 k-points): 15 s on 16 vCPUs (AMD EPYC).", "r²SCAN single point with electric field gradients (16 atoms, 288 k-points): 24 s on 4 vCPUs (AMD EPYC).", "r²SCAN single point (16 atoms, 288 k-points): 39 s on 4 vCPUs (AMD EPYC).", "Together these used 8.2 vCPU-minutes."]}}